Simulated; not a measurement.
{"series": "Fluorite oxides with 2 Sr on cation sites and 2 anion vacancies, in a cell of 32 formula units, as a (111) film at 0% strain", "what_changes": "the host", "about": "These values are gathered from the members' own records, and the series may have further members that aren't given here. A pair of members is compared in the methods that have both. The methods disagree on it if two put it in opposite orders, each by more than any stated margin, and it's otherwise too close to tell if one is within that margin. Signs are counted likewise. A percentage is null where the mean size is within the margin. Agreement between methods doesn't show that they're right.", "quantities": [{"quantity": "the monoclinic (P2₁/c) phase's energy over that of the polar phase in the film's named orientation, in meV per formula unit", "methods_and_checks": ["DFT, from structures that the learned potential PET-MAD proposed. Each semilocal functional has its own relaxations, and any other method is a single point on those of r²SCAN+rVV10. A film is a bulk cell, strained from its own composition's stress-free polar phase. This phase takes its lowest orientation on that plane in r²SCAN+rVV10, while the polar one that it's set against isn't turned. The other methods mostly keep that orientation, which needn't be their lowest. The nearest checks against measurements follow, for r²SCAN+rVV10. The tetragonal phase's energy over the monoclinic's at 0 K, against the heats of that change in hot HfO2 and ZrO2: 28% too high on 2 values (mark 30%); the change is 98% off. This missed our marks. Whether the dopants with which one lab found a high remanent polarisation (Y, La, Sr, Ba, Nd, Sm and Er) favour polar over monoclinic HfO2, at 6.25%, more than those with a low one (Al, Ga, In, Mg, Co and Ni): 42 of 42 pairs go the right way. This met our marks. The order within either group wasn't tested. Which way HfO2's phases move with more Y, Sr, Ba, Mg or Ce, against experiment: 5 of 6 go the right way. This met our marks. The wrong one is Mg's."], "members": [{"member": "Hf0.5Zr0.5O2", "note": "Its own record lists a doubt. The cell that is listed as the monoclinic phase is strongly distorted, and lies 26% of the way to the polar phase.", "r²SCAN": 43.9, "PBEsol": 50.5, "LDA": 60.9, "HSE06": 29.4}, {"member": "HfO2", "note": "Its own record lists a doubt. The cell that is listed as the monoclinic phase is strongly distorted, and lies 38% of the way to the tetragonal phase. In LDA, the monoclinic phase relaxed to a structure nearer to the tetragonal phase.", "r²SCAN": 21.7, "PBEsol": 29.6, "HSE06": 6.3}, {"member": "ZrO2", "note": "No value, as the monoclinic phase relaxed to a structure nearer to the tetragonal phase."}]}, {"quantity": "the tetragonal (P4₂/nmc) phase's energy over that of the polar phase in the film's named orientation, in meV per formula unit", "methods_and_checks": ["DFT, from structures that the learned potential PET-MAD proposed. Each semilocal functional has its own relaxations, and any other method is a single point on those of r²SCAN+rVV10. A film is a bulk cell, strained from its own composition's stress-free polar phase. This phase takes its lowest orientation on that plane in r²SCAN+rVV10, while the polar one that it's set against isn't turned. The other methods mostly keep that orientation, which needn't be their lowest. The nearest checks against measurements follow, for r²SCAN+rVV10. The tetragonal phase's energy over the monoclinic's at 0 K, against the heats of that change in hot HfO2 and ZrO2: 28% too high on 2 values (mark 30%); the change is 98% off. This missed our marks. Whether the dopants with which one lab found a high remanent polarisation (Y, La, Sr, Ba, Nd, Sm and Er) favour polar over monoclinic HfO2, at 6.25%, more than those with a low one (Al, Ga, In, Mg, Co and Ni): 42 of 42 pairs go the right way. This met our marks. The order within either group wasn't tested. Which way HfO2's phases move with more Y, Sr, Ba, Mg or Ce, against experiment: 5 of 6 go the right way. This met our marks. The wrong one is Mg's."], "members": [{"member": "Hf0.5Zr0.5O2", "note": "Its own record lists a doubt. The cell that is listed as tetragonal is so only on average. It has distorted with the cell's own period, and only 44% of the Hf and Zr that could have eight bonds keep them. An undistorted tetragonal phase would lie higher.", "r²SCAN": -13.9, "PBEsol": -17.9, "LDA": -26.9, "HSE06": -19.0}, {"member": "HfO2", "note": "Its own record lists a doubt. The cell that is listed as tetragonal is so only on average. It has distorted with the cell's own period, and only 31% of the Hf and Zr that could have eight bonds keep them. An undistorted tetragonal phase would lie higher. In r²SCAN, the tetragonal phase distorted past our own limits for counting it as that phase. In PBEsol, the tetragonal phase distorted past our own limits for counting it as that phase.", "LDA": -21.8, "HSE06": -20.8}, {"member": "ZrO2", "r²SCAN": -4.0, "PBEsol": -10.5, "LDA": -28.2, "HSE06": -4.5}]}, {"quantity": "the best-oriented polar phase's energy over that of the polar phase in the film's named orientation, in meV per formula unit", "methods_and_checks": ["DFT, from structures that the learned potential PET-MAD proposed. Each semilocal functional has its own relaxations, and any other method is a single point on those of r²SCAN+rVV10. A film is a bulk cell, strained from its own composition's stress-free polar phase. This phase takes its lowest orientation on that plane in r²SCAN+rVV10, while the polar one that it's set against isn't turned. The other methods mostly keep that orientation, which needn't be their lowest. The nearest checks against measurements follow, for r²SCAN+rVV10. The tetragonal phase's energy over the monoclinic's at 0 K, against the heats of that change in hot HfO2 and ZrO2: 28% too high on 2 values (mark 30%); the change is 98% off. This missed our marks. Whether the dopants with which one lab found a high remanent polarisation (Y, La, Sr, Ba, Nd, Sm and Er) favour polar over monoclinic HfO2, at 6.25%, more than those with a low one (Al, Ga, In, Mg, Co and Ni): 42 of 42 pairs go the right way. This met our marks. The order within either group wasn't tested. Which way HfO2's phases move with more Y, Sr, Ba, Mg or Ce, against experiment: 5 of 6 go the right way. This met our marks. The wrong one is Mg's."], "members": [{"member": "Hf0.5Zr0.5O2", "r²SCAN+rVV10": 0.0, "r²SCAN": 0.0, "PBEsol": 0.0, "LDA": 0.0, "HSE06": -0.2}, {"member": "HfO2", "r²SCAN+rVV10": 0.0, "r²SCAN": 0.0, "PBEsol": 0.0, "LDA": 0.0, "HSE06": 0.0}, {"member": "ZrO2", "r²SCAN+rVV10": 0.0, "r²SCAN": 0.0, "PBEsol": 0.0, "LDA": 0.0, "HSE06": 0.0}], "agreement": {"margin": 2.0, "all methods": {"on_each_member's_sign": {"agree": 0, "disagree": 0, "too_close_to_tell": 3}, "on_each_pair's_order": {"agree": 0, "disagree": 0, "too_close_to_tell": 3}}, "r²SCAN against r²SCAN+rVV10": {"on_each_member's_sign": {"agree": 0, "disagree": 0, "too_close_to_tell": 3}, "on_each_pair's_order": {"agree": 0, "disagree": 0, "too_close_to_tell": 3}, "mean_difference": 0.0, "mean_absolute_difference_as_percent_of_the_mean_size": null, "mean_absolute_difference_in_changes_between_members_as_percent_of_their_mean_size": null}, "PBEsol against r²SCAN+rVV10": {"on_each_member's_sign": {"agree": 0, "disagree": 0, "too_close_to_tell": 3}, "on_each_pair's_order": {"agree": 0, "disagree": 0, "too_close_to_tell": 3}, "mean_difference": 0.0, "mean_absolute_difference_as_percent_of_the_mean_size": null, "mean_absolute_difference_in_changes_between_members_as_percent_of_their_mean_size": null}, "LDA against r²SCAN+rVV10": {"on_each_member's_sign": {"agree": 0, "disagree": 0, "too_close_to_tell": 3}, "on_each_pair's_order": {"agree": 0, "disagree": 0, "too_close_to_tell": 3}, "mean_difference": 0.0, "mean_absolute_difference_as_percent_of_the_mean_size": null, "mean_absolute_difference_in_changes_between_members_as_percent_of_their_mean_size": null}, "HSE06 against r²SCAN+rVV10": {"on_each_member's_sign": {"agree": 0, "disagree": 0, "too_close_to_tell": 3}, "on_each_pair's_order": {"agree": 0, "disagree": 0, "too_close_to_tell": 3}, "mean_difference": -0.0667, "mean_absolute_difference_as_percent_of_the_mean_size": null, "mean_absolute_difference_in_changes_between_members_as_percent_of_their_mean_size": null}}}, {"quantity": "the polar phase's gap, in eV", "methods_and_checks": ["DFT, from structures that the learned potential PET-MAD proposed. Each semilocal functional has its own relaxations, and any other method is a single point on those of r²SCAN+rVV10. A film is a bulk cell, strained from its own composition's stress-free polar phase. The gap counts a defect's level. The nearest checks against measurements follow. The HSE06 gap, against a film of Hf0.5Zr0.5O2: 6% too high on 1 value (mark 10%). This met our marks."], "members": [{"member": "Hf0.5Zr0.5O2", "r²SCAN+rVV10": 4.02, "r²SCAN": 4.06, "PBEsol": 3.55, "LDA": 3.52, "HSE06": 5.12}, {"member": "HfO2", "r²SCAN+rVV10": 4.08, "r²SCAN": 4.14, "PBEsol": 3.6, "LDA": 3.56, "HSE06": 5.19}, {"member": "ZrO2", "r²SCAN+rVV10": 3.94, "r²SCAN": 3.99, "PBEsol": 3.49, "LDA": 3.46, "HSE06": 5.04}], "agreement": {"margin": 0.03, "all methods": {"on_each_member's_sign": {"agree": 3, "disagree": 0}, "on_each_pair's_order": {"agree": 3, "disagree": 0}}, "r²SCAN against r²SCAN+rVV10": {"on_each_member's_sign": {"agree": 3, "disagree": 0}, "on_each_pair's_order": {"agree": 3, "disagree": 0}, "mean_difference": 0.05, "mean_absolute_difference_as_percent_of_the_mean_size": 1.2, "mean_absolute_difference_in_changes_between_members_as_percent_of_their_mean_size": 14.3}, "PBEsol against r²SCAN+rVV10": {"on_each_member's_sign": {"agree": 3, "disagree": 0}, "on_each_pair's_order": {"agree": 3, "disagree": 0}, "mean_difference": -0.467, "mean_absolute_difference_as_percent_of_the_mean_size": 11.6, "mean_absolute_difference_in_changes_between_members_as_percent_of_their_mean_size": 21.4}, "LDA against r²SCAN+rVV10": {"on_each_member's_sign": {"agree": 3, "disagree": 0}, "on_each_pair's_order": {"agree": 3, "disagree": 0}, "mean_difference": -0.5, "mean_absolute_difference_as_percent_of_the_mean_size": 12.5, "mean_absolute_difference_in_changes_between_members_as_percent_of_their_mean_size": 28.6}, "HSE06 against r²SCAN+rVV10": {"on_each_member's_sign": {"agree": 3, "disagree": 0}, "on_each_pair's_order": {"agree": 3, "disagree": 0}, "mean_difference": 1.1, "mean_absolute_difference_as_percent_of_the_mean_size": 27.5, "mean_absolute_difference_in_changes_between_members_as_percent_of_their_mean_size": 7.1}}}, {"quantity": "the barrier to uniform reversal across the cation planes, in meV per formula unit", "methods_and_checks": ["DFT, from structures that the learned potential PET-MAD proposed. Each semilocal functional has its own relaxations, and any other method is a single point on those of r²SCAN+rVV10. A film is a bulk cell, strained from its own composition's stress-free polar phase. A barrier is its top over the starting state, so it leaves out the larger climb from any lower structure on the way. Barriers have no measured values. The nearest checks against measurements follow, for r²SCAN+rVV10. The steepest slope of a uniform reversal's energy against its polarisation, on the route where it's least, against the coercive fields along c of (111) HfO2 films with Ce, Y or Zr: 7.7 times as large on 5 values (mark 50%). This missed our marks. Films switch by nuclei and moving walls."], "members": [{"member": "Hf0.5Zr0.5O2", "r²SCAN+rVV10": 132.8, "r²SCAN": 141.1, "PBEsol": 133.1, "LDA": 134.2, "HSE06": 153.6}, {"member": "HfO2", "r²SCAN+rVV10": 145.3, "r²SCAN": 153.7, "PBEsol": 144.6, "LDA": 145.0, "HSE06": 164.8}, {"member": "ZrO2", "r²SCAN+rVV10": 120.0, "r²SCAN": 128.5, "PBEsol": 122.0, "LDA": 123.2, "HSE06": 144.1}], "agreement": {"margin": 2.0, "all methods": {"on_each_member's_sign": {"agree": 3, "disagree": 0}, "on_each_pair's_order": {"agree": 3, "disagree": 0}}, "r²SCAN against r²SCAN+rVV10": {"on_each_member's_sign": {"agree": 3, "disagree": 0}, "on_each_pair's_order": {"agree": 3, "disagree": 0}, "mean_difference": 8.4, "mean_absolute_difference_as_percent_of_the_mean_size": 6.3, "mean_absolute_difference_in_changes_between_members_as_percent_of_their_mean_size": 0.8}, "PBEsol against r²SCAN+rVV10": {"on_each_member's_sign": {"agree": 3, "disagree": 0}, "on_each_pair's_order": {"agree": 3, "disagree": 0}, "mean_difference": 0.533, "mean_absolute_difference_as_percent_of_the_mean_size": 0.8, "mean_absolute_difference_in_changes_between_members_as_percent_of_their_mean_size": 10.7}, "LDA against r²SCAN+rVV10": {"on_each_member's_sign": {"agree": 3, "disagree": 0}, "on_each_pair's_order": {"agree": 3, "disagree": 0}, "mean_difference": 1.43, "mean_absolute_difference_as_percent_of_the_mean_size": 1.2, "mean_absolute_difference_in_changes_between_members_as_percent_of_their_mean_size": 13.8}, "HSE06 against r²SCAN+rVV10": {"on_each_member's_sign": {"agree": 3, "disagree": 0}, "on_each_pair's_order": {"agree": 3, "disagree": 0}, "mean_difference": 21.5, "mean_absolute_difference_as_percent_of_the_mean_size": 16.2, "mean_absolute_difference_in_changes_between_members_as_percent_of_their_mean_size": 18.2}}}, {"quantity": "the barrier on the lowest free path found, in meV per formula unit", "methods_and_checks": ["DFT, from structures that the learned potential PET-MAD proposed. Each semilocal functional has its own relaxations, and any other method is a single point on those of r²SCAN+rVV10. A film is a bulk cell, strained from its own composition's stress-free polar phase. A barrier is its top over the starting state, so it leaves out the larger climb from any lower structure on the way. On a free path the rows of atoms needn't reverse in step, so its barrier depends on the cell's size. The main method is r²SCAN+rVV10. The other methods have only the saddle that is highest in the main one. Barriers have no measured values. The nearest checks against measurements follow, for r²SCAN+rVV10. The steepest slope of a uniform reversal's energy against its polarisation, on the route where it's least, against the coercive fields along c of (111) HfO2 films with Ce, Y or Zr: 7.7 times as large on 5 values (mark 50%). This missed our marks. Films switch by nuclei and moving walls."], "members": [{"member": "Hf0.5Zr0.5O2", "note": "Not every route had a reversed state to search towards.", "r²SCAN+rVV10": 24.1, "r²SCAN": 29.4, "PBEsol": 26.4, "LDA": 24.5, "HSE06": 34.5}, {"member": "HfO2", "r²SCAN+rVV10": 24.3, "r²SCAN": 29.5, "PBEsol": 26.3, "LDA": 24.6, "HSE06": 32.6}, {"member": "ZrO2", "note": "Not every route had a reversed state to search towards.", "r²SCAN+rVV10": 23.4, "r²SCAN": 28.6, "PBEsol": 25.7, "LDA": 24.5, "HSE06": 34.6}], "agreement": {"margin": 2.0, "all methods": {"on_each_member's_sign": {"agree": 3, "disagree": 0}, "on_each_pair's_order": {"agree": 0, "disagree": 0, "too_close_to_tell": 3}}, "r²SCAN against r²SCAN+rVV10": {"on_each_member's_sign": {"agree": 3, "disagree": 0}, "on_each_pair's_order": {"agree": 0, "disagree": 0, "too_close_to_tell": 3}, "mean_difference": 5.23, "mean_absolute_difference_as_percent_of_the_mean_size": 21.9, "mean_absolute_difference_in_changes_between_members_as_percent_of_their_mean_size": null}, "PBEsol against r²SCAN+rVV10": {"on_each_member's_sign": {"agree": 3, "disagree": 0}, "on_each_pair's_order": {"agree": 0, "disagree": 0, "too_close_to_tell": 3}, "mean_difference": 2.2, "mean_absolute_difference_as_percent_of_the_mean_size": 9.2, "mean_absolute_difference_in_changes_between_members_as_percent_of_their_mean_size": null}, "LDA against r²SCAN+rVV10": {"on_each_member's_sign": {"agree": 3, "disagree": 0}, "on_each_pair's_order": {"agree": 0, "disagree": 0, "too_close_to_tell": 3}, "mean_difference": 0.6, "mean_absolute_difference_as_percent_of_the_mean_size": 2.5, "mean_absolute_difference_in_changes_between_members_as_percent_of_their_mean_size": null}, "HSE06 against r²SCAN+rVV10": {"on_each_member's_sign": {"agree": 3, "disagree": 0}, "on_each_pair's_order": {"agree": 0, "disagree": 0, "too_close_to_tell": 3}, "mean_difference": 9.97, "mean_absolute_difference_as_percent_of_the_mean_size": 41.6, "mean_absolute_difference_in_changes_between_members_as_percent_of_their_mean_size": null}}}, {"quantity": "the polarisation that reverses across the cation planes, in μC/cm²", "methods_and_checks": ["DFT, from structures that the learned potential PET-MAD proposed. Each semilocal functional has its own relaxations, and any other method is a single point on those of r²SCAN+rVV10. A film is a bulk cell, strained from its own composition's stress-free polar phase. The nearest checks against measurements follow, for r²SCAN+rVV10. The polarisation by the tetragonal route, against spontaneous ones inferred from Y-doped HfO2 films: 12% off on 3 values (mark 20%). This met our marks. That polarisation, against √3 times the remanent one of (111) HfO2 films with Ce, Y or Zr: 2.1 times as large on 5 values (mark 20%); the changes are 46% off; 2 of 2 go the right way. This missed our marks. A remanent value counts only the part of a film that is polar and switches."], "members": [{"member": "Hf0.5Zr0.5O2", "r²SCAN+rVV10": 62.2, "r²SCAN": 63.6, "PBEsol": 62.6, "LDA": 62.5}, {"member": "HfO2", "r²SCAN+rVV10": 63.2, "r²SCAN": 64.5, "PBEsol": 63.3, "LDA": 63.0}, {"member": "ZrO2", "r²SCAN+rVV10": 62.3, "r²SCAN": 63.5, "PBEsol": 62.5, "LDA": 62.7}], "agreement": {"margin": 0.3, "all methods": {"on_each_member's_sign": {"agree": 3, "disagree": 0}, "on_each_pair's_order": {"agree": 1, "disagree": 0, "too_close_to_tell": 2}}, "r²SCAN against r²SCAN+rVV10": {"on_each_member's_sign": {"agree": 3, "disagree": 0}, "on_each_pair's_order": {"agree": 2, "disagree": 0, "too_close_to_tell": 1}, "mean_difference": 1.3, "mean_absolute_difference_as_percent_of_the_mean_size": 2.1, "mean_absolute_difference_in_changes_between_members_as_percent_of_their_mean_size": 20.0}, "PBEsol against r²SCAN+rVV10": {"on_each_member's_sign": {"agree": 3, "disagree": 0}, "on_each_pair's_order": {"agree": 2, "disagree": 0, "too_close_to_tell": 1}, "mean_difference": 0.233, "mean_absolute_difference_as_percent_of_the_mean_size": 0.4, "mean_absolute_difference_in_changes_between_members_as_percent_of_their_mean_size": 30.0}, "LDA against r²SCAN+rVV10": {"on_each_member's_sign": {"agree": 3, "disagree": 0}, "on_each_pair's_order": {"agree": 1, "disagree": 0, "too_close_to_tell": 2}, "mean_difference": 0.167, "mean_absolute_difference_as_percent_of_the_mean_size": 0.5, "mean_absolute_difference_in_changes_between_members_as_percent_of_their_mean_size": 60.0}}}]}